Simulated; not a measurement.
{"subject": "A step of wet etching: the Si–Ge bond of SiH(GeH₃)(OH)–GeH₃, attacked in water by OH⁻, with 3 further water molecules", "context": "The cluster is a free molecule that stands for one site of SiGe, with no lattice to hold it. The etchant is met in TMAH, KOH and ammonia baths. Clusters and etchants are crossed systematically, so this needn't be a workable etch, and one step's rate isn't a film's etch rate.", "cluster_smiles": "O[SiH:1]([GeH3])[GeH3:2]", "etchant_smiles": "[OH-:3]", "numbered_atoms": "1 is the centre, 2 leaves it, and 3 or an atom like it attacks. Protons on N, O, S and halogens are free to move, so the names are of the starting forms.", "total_charge": -1, "method": {"search": "A learned potential (OrbMol-v2), with a correction for the solvent that we fitted to DFT, searched at random for the complexes, intermediates and saddles, with protons passing directly or by way of the other molecules. It kept only paths on which the named etchant breaks the named bond, though a water may bind the centre too, and which leave the cluster's other bonds whole. So an attack by another of the molecules, on another bond or on a capping group may be faster. Most of that search ran on a quicker network that we taught to copy the potential, which then refined the lowest. All structures are closed shells, so no path by way of radicals, or of the solid's own electrons and holes, was searched.", "structures_and_vibrations": "B3LYP-D4 in PySCF, in a C-PCM continuum of water with SMD's radii (but at least 2 Å for metals), then converged the lowest candidates, followed each saddle downhill to both its ends by relaxations in short steps, and gave the vibrations, by differences of its forces. Its basis is def2-SVP on H to F, and def2-TZVP on heavier atoms without the main groups' f functions, with diffuse functions on N, chalcogens and halogens. Every structure, vibration and energy here is from DFT or beyond. ", "energies": "Final energies are single points by PySCF, in the def2-TZVPD basis with density fitting, in SMD's continuum of water at 25 °C, with SMD18's radii for Br and I and at least 2 Å for each metal. Elements past Kr have def2's scalar-relativistic core potentials, and there is no other relativity, no spin–orbit coupling and no counterpoise correction. The second continuum is C-PCM, with 1.2 times the van der Waals radii (1.32 Å for H, and at least 2.4 Å for metals) and no surface tensions. The values in a vacuum are on the same structures. There most ions with two or more negative charges don't bind their last electrons, which only the basis holds in. CCSD(T) is a composite estimate of its basis limit in a vacuum, with ωB97M-V's solvation energy added: Hartree–Fock in quadruple zeta, MP2's correlation extrapolated from triple and quadruple zeta (both by PySCF), and Psi4's DLPNO-CCSD(T) less its local MP2 in triple zeta, with its normal cut-offs, but for a tight one on pairs and looser ones on triples. The bases are jun-cc-pV(n+d)Z for H, B to F and Al to Cl, cc-pwCVnZ for the d block, and aug-cc-pwCVnZ less its highest diffuse shell for the heavier p block, with core potentials from Cu on. The d block's outer cores and the heavier p block's d shells are correlated, and other cores are frozen. On 14 small reactions of ours, the local approximation was 0.014 eV (0.6% of their mean size) from canonical CCSD(T) on average, and at most 0.04 eV (3%), and bound every complex a little too weakly.", "charges_and_bond_orders": "Charges, Wiberg's bond orders (both in intrinsic atomic orbitals) and frontier levels are ωB97M-V's in SMD. Atoms are numbered by their lines in that point's own structure, and angles are in degrees.", "free_energies": "A free energy adds to each method's energy the zero-point and thermal terms of a rigid rotor and harmonic oscillator, with Grimme's free-rotor entropy for soft modes, at 1 mol/L. Each state is the lowest arrangement that was found for it, with no symmetry number or entropy of conformers, so values are for one bond. Changes of conformer and of hydrogen bonds, the moves of protons away from an intermediate's centre or within the reactants' and products' complexes, and a metal's uptake of water are all taken to be fast.", "barriers_and_rates": "The barrier is the largest rise in free energy along the path, from the separate reactants, their complex, or any intermediate that is reached before that rise's top. B3LYP-D4, with estimated thermal terms, judges which minima off the path are so reached. But where such a minimum seemed deep enough to raise the barrier, and its way in lay within about 30 kJ/mol of that top, ωB97M-V at 25 °C settles it for all methods. Every method's barrier is along the path that is lowest by ωB97M-V, which needn't be its own lowest. Rates are Eyring's, with no tunnelling or recrossing. The continuum is that of pure water at 25 °C at every temperature, which is a rough stand-in for a hot or concentrated bath, and its own entropy is counted in the energy. Bringing molecules together costs a gas's entropy here, so a barrier from the separate reactants probably grows too fast with temperature, by roughly 15 kJ/mol in 100 K, and these rates give no reliable activation energy."}, "known_errors": "These calculations missed their check against measurements, in every method. On 31 measured rates of molecules in water, ωB97M-V's barriers are 13 kJ/mol (17%) off on average, which is over a hundredfold in rate. It orders 49 of 53 clearly different pairs of molecules' rates rightly, but its differences are about as far off as the measured ones are large. Against 19 etch rates of Si, Ge and their compounds, each taken as one site's barrier, it's 27 kJ/mol (30%) off, and orders only 16 of 21 clear pairs rightly, so it doesn't predict selectivities. Its 22 activation energies are 30 kJ/mol (51%) too low on average. No molecule tested an oxidation, fluoride's attack on Si, or any bond of Si or Ge but Si–O, and nothing tested HfO₂, ZrO₂, a low-k film or any III–V compound but AlN. For bonds of Ge, ωB97M-V rightly makes SiGe slower than Si in TMAH, but with a barrier 40 kJ/mol (46%) too high. That of Ge in H₂O₂ is 57 (83%) too high, which wrongly makes it slower than Si there, though it really etches far faster. Water's own path also runs in such a bath, so a barrier above water's doesn't mean that this etchant slows the step. In our own tests, three new searches in place of the one, with an earlier and less thorough way of following them up, moved 102 barriers by 4 kJ/mol (6%) on average, 13 of them by over 10, and by at most 26. Converging and vibrating the structures again in a triple-zeta basis on every atom moved 21 smaller cases' barriers by 1.2 kJ/mol (1.4%) on average, and by at most 4. The forces leave out the grid's response. Adding it, on a finer grid, moved 34 structures' free energies by 0.3 kJ/mol on average (0.4% of a typical barrier), and by at most 3.", "separate_reactants": {"about": "The zero of every level is the cluster alone at 1 mol/L, and the etchant together with its waters at 1 mol/L, each in the continuum.", "cluster": {"centre": "Si2", "centre's_charge": 0.78, "centre's_neighbours": [{"atoms": "Si2–Ge4", "group": "GeH₃, which leaves", "length_ang": 2.397, "bond_order": 0.95, "charge": 0.18}, {"atoms": "Si2–O1", "group": "OH", "length_ang": 1.675, "bond_order": 0.74, "charge": -0.91, "hydrogen_bonds_accepted": 0, "angle_from_the_leaving_atom": 111}, {"atoms": "Si2–Ge3", "group": "GeH₃", "length_ang": 2.397, "bond_order": 0.95, "charge": 0.18, "angle_from_the_leaving_atom": 110}, {"atoms": "Si2–H6", "group": "H", "length_ang": 1.485, "bond_order": 0.93, "charge": -0.14, "angle_from_the_leaving_atom": 110}], "highest_filled_eV": -9.087, "lowest_empty_eV": 0.9}, "etchant_with_its_waters": {"molecules": "OH⁻ + 3 H₂O", "highest_filled_eV": -9.85}}, "mechanism": "associative: the centre takes a new group, and the bond breaks afterwards", "lowest_path_found": [{"point": "the reactants' complex", "molecules": "Ge₂SiH₇O⁻ + 4 H₂O", "free_energy_at_25_C_kJ_per_mol": {"ωB97M-V": -14.5, "PBE0-D3(BJ)": -16.4, "r²SCAN-D4": -18.8, "LC-ωPBE-D3(BJ)": -10.5, "CCSD(T)": -19.2, "ωB97M-V in C-PCM": -17.4}, "energy_without_thermal_terms_by_ωB97M-V_kJ_per_mol": -78.6, "centre": "Si2", "centre's_charge": 0.8, "centre's_neighbours": [{"atoms": "Si2–Ge4", "group": "GeH₃, which leaves", "length_ang": 2.404, "bond_order": 0.92, "charge": 0.14}, {"atoms": "Si2–O1", "group": "O", "length_ang": 1.617, "bond_order": 0.9, "charge": -1.02, "hydrogen_bonds_accepted": 3, "angle_from_the_leaving_atom": 112}, {"atoms": "Si2–Ge3", "group": "GeH₃", "length_ang": 2.404, "bond_order": 0.92, "charge": 0.14, "angle_from_the_leaving_atom": 107}, {"atoms": "Si2–H10", "group": "H", "length_ang": 1.499, "bond_order": 0.88, "charge": -0.18, "angle_from_the_leaving_atom": 106}]}, {"point": "saddle 1", "what": "Between the two ends of its descents, Si2–O6 forms and H9 moves from O6 to O1.", "unstable_mode_per_cm": "83i", "that_mode_mostly_changes": ["Si2–O6"], "free_energy_at_25_C_kJ_per_mol": {"ωB97M-V": 37.3, "PBE0-D3(BJ)": 42.6, "r²SCAN-D4": 34.8, "LC-ωPBE-D3(BJ)": 44.9, "CCSD(T)": 43.4, "ωB97M-V in C-PCM": 31.9}, "energy_without_thermal_terms_by_ωB97M-V_kJ_per_mol": -35.1, "centre": "Si2", "centre's_charge": 0.79, "centre's_neighbours": [{"atoms": "Si2–Ge4", "group": "GeH₃, which leaves", "length_ang": 2.389, "bond_order": 0.94, "charge": 0.18}, {"atoms": "Si2–O1", "group": "OH", "length_ang": 1.676, "bond_order": 0.74, "charge": -0.9, "hydrogen_bonds_accepted": 0, "angle_from_the_leaving_atom": 117}, {"atoms": "Si2–Ge3", "group": "GeH₃", "length_ang": 2.389, "bond_order": 0.94, "charge": 0.18, "angle_from_the_leaving_atom": 113}, {"atoms": "Si2–O6", "group": "OH", "length_ang": 2.575, "bond_order": 0.12, "charge": -0.92, "hydrogen_bonds_accepted": 2, "angle_from_the_leaving_atom": 78}, {"atoms": "Si2–H10", "group": "H", "length_ang": 1.504, "bond_order": 0.87, "charge": -0.2, "angle_from_the_leaving_atom": 104}]}, {"point": "intermediate 1", "what": "an adduct", "molecules": "Ge₂SiH₉O₂⁻ + 3 H₂O", "free_energy_at_25_C_kJ_per_mol": {"ωB97M-V": 0.3, "PBE0-D3(BJ)": 6.6, "r²SCAN-D4": 2.0, "LC-ωPBE-D3(BJ)": 13.9, "CCSD(T)": 2.1, "ωB97M-V in C-PCM": -9.9}, "energy_without_thermal_terms_by_ωB97M-V_kJ_per_mol": -70.7, "centre": "Si2", "centre's_charge": 1.01, "centre's_neighbours": [{"atoms": "Si2–Ge4", "group": "GeH₃, which leaves", "length_ang": 2.579, "bond_order": 0.69, "charge": -0.03}, {"atoms": "Si2–O1", "group": "OH", "length_ang": 1.713, "bond_order": 0.65, "charge": -0.88, "hydrogen_bonds_accepted": 1, "angle_from_the_leaving_atom": 86}, {"atoms": "Si2–Ge3", "group": "GeH₃", "length_ang": 2.411, "bond_order": 0.89, "charge": 0.1, "angle_from_the_leaving_atom": 89}, {"atoms": "Si2–O5", "group": "OH", "length_ang": 1.794, "bond_order": 0.5, "charge": -0.92, "hydrogen_bonds_accepted": 1, "angle_from_the_leaving_atom": 174}, {"atoms": "Si2–H10", "group": "H", "length_ang": 1.498, "bond_order": 0.85, "charge": -0.2, "angle_from_the_leaving_atom": 87}]}, {"point": "saddle 2", "what": "Between the two ends of its descents, Si2–Ge4 breaks.", "unstable_mode_per_cm": "67i", "that_mode_mostly_changes": ["Si2–Ge4"], "free_energy_at_25_C_kJ_per_mol": {"ωB97M-V": 5.8, "PBE0-D3(BJ)": 18.5, "r²SCAN-D4": 15.0, "LC-ωPBE-D3(BJ)": 30.0, "CCSD(T)": 12.2, "ωB97M-V in C-PCM": -0.4}, "energy_without_thermal_terms_by_ωB97M-V_kJ_per_mol": -67.4, "centre": "Si2", "centre's_charge": 1.16, "centre's_neighbours": [{"atoms": "Si2–Ge4", "group": "GeH₃, which leaves", "length_ang": 3.126, "bond_order": 0.27, "charge": -0.3}, {"atoms": "Si2–O1", "group": "OH", "length_ang": 1.688, "bond_order": 0.68, "charge": -0.88, "hydrogen_bonds_accepted": 1, "angle_from_the_leaving_atom": 78}, {"atoms": "Si2–Ge3", "group": "GeH₃", "length_ang": 2.376, "bond_order": 0.94, "charge": 0.16, "angle_from_the_leaving_atom": 79}, {"atoms": "Si2–O5", "group": "OH", "length_ang": 1.71, "bond_order": 0.65, "charge": -0.9, "hydrogen_bonds_accepted": 1, "angle_from_the_leaving_atom": 178}, {"atoms": "Si2–H10", "group": "H", "length_ang": 1.478, "bond_order": 0.87, "charge": -0.18, "angle_from_the_leaving_atom": 79}]}, {"point": "intermediate 2", "what": "an intermediate with the bond broken and a new group on the centre", "molecules": "GeSiH₆O₂ + GeH₃⁻ + 3 H₂O", "free_energy_at_25_C_kJ_per_mol": {"ωB97M-V": -31.1, "PBE0-D3(BJ)": -21.3, "r²SCAN-D4": -28.4, "LC-ωPBE-D3(BJ)": -5.3, "CCSD(T)": -26.6, "ωB97M-V in C-PCM": -41.4}, "energy_without_thermal_terms_by_ωB97M-V_kJ_per_mol": -102.0, "centre": "Si2", "centre's_charge": 1.25, "centre's_neighbours": [{"atoms": "Si2–Ge4", "group": "GeH₃, which leaves", "length_ang": 4.141, "bond_order": 0, "charge": -0.37}, {"atoms": "Si2–O1", "group": "OH", "length_ang": 1.661, "bond_order": 0.74, "charge": -0.89, "hydrogen_bonds_accepted": 1, "angle_from_the_leaving_atom": 49}, {"atoms": "Si2–Ge3", "group": "GeH₃", "length_ang": 2.396, "bond_order": 0.91, "charge": 0.13, "angle_from_the_leaving_atom": 74}, {"atoms": "Si2–O7", "group": "OH", "length_ang": 1.647, "bond_order": 0.78, "charge": -0.94, "hydrogen_bonds_accepted": 0, "angle_from_the_leaving_atom": 96}, {"atoms": "Si2–H10", "group": "H", "length_ang": 1.481, "bond_order": 0.89, "charge": -0.18, "angle_from_the_leaving_atom": 152}]}, {"point": "saddle 3", "what": "Between the two ends of its descents, H17 moves from O5 to Ge4.", "unstable_mode_per_cm": "1417i", "that_mode_mostly_changes": ["O5–H17", "Ge4–H17"], "free_energy_at_25_C_kJ_per_mol": {"ωB97M-V": -14.3, "PBE0-D3(BJ)": -10.9, "r²SCAN-D4": -24.8, "LC-ωPBE-D3(BJ)": 2.5, "CCSD(T)": -9.6, "ωB97M-V in C-PCM": -23.6}, "energy_without_thermal_terms_by_ωB97M-V_kJ_per_mol": -72.9, "centre": "Si2", "centre's_charge": 1.26, "centre's_neighbours": [{"atoms": "Si2–Ge4", "group": "GeH₄, which leaves", "length_ang": 4.118, "bond_order": 0, "charge": -0.08}, {"atoms": "Si2–O1", "group": "OH", "length_ang": 1.661, "bond_order": 0.74, "charge": -0.94, "hydrogen_bonds_accepted": 0, "angle_from_the_leaving_atom": 117}, {"atoms": "Si2–Ge3", "group": "GeH₃", "length_ang": 2.405, "bond_order": 0.89, "charge": 0.09, "angle_from_the_leaving_atom": 71}, {"atoms": "Si2–O5", "group": "O", "length_ang": 1.623, "bond_order": 0.86, "charge": -1.0, "hydrogen_bonds_accepted": 2, "angle_from_the_leaving_atom": 42}, {"atoms": "Si2–H10", "group": "H", "length_ang": 1.489, "bond_order": 0.87, "charge": -0.21, "angle_from_the_leaving_atom": 137}], "other_changing_bonds": [{"atoms": "Ge4–H17", "length_ang": 1.811, "bond_order": 0.58}, {"atoms": "O5–H17", "length_ang": 1.287, "bond_order": 0.35}]}, {"point": "the products' complex", "molecules": "GeSiH₅O₂⁻ + GeH₄ + 3 H₂O", "free_energy_at_25_C_kJ_per_mol": {"ωB97M-V": -92.4, "PBE0-D3(BJ)": -75.4, "r²SCAN-D4": -88.5, "LC-ωPBE-D3(BJ)": -80.4, "CCSD(T)": -88.8, "ωB97M-V in C-PCM": -88.9}, "energy_without_thermal_terms_by_ωB97M-V_kJ_per_mol": -152.9, "centre": "Si2", "centre's_charge": 1.28, "centre's_neighbours": [{"atoms": "Si2–Ge4", "group": "GeH₄, which leaves", "length_ang": 5.06, "bond_order": 0, "charge": 0.39}, {"atoms": "Si2–O1", "group": "OH", "length_ang": 1.67, "bond_order": 0.72, "charge": -0.95, "hydrogen_bonds_accepted": 0}, {"atoms": "Si2–Ge3", "group": "GeH₃", "length_ang": 2.415, "bond_order": 0.85, "charge": 0.06}, {"atoms": "Si2–O5", "group": "O", "length_ang": 1.598, "bond_order": 0.96, "charge": -1.08, "hydrogen_bonds_accepted": 2}, {"atoms": "Si2–H10", "group": "H", "length_ang": 1.496, "bond_order": 0.84, "charge": -0.23}], "imaginary_modes_counted_as_real_per_cm": ["46i", "6i"]}], "barrier": {"at_25_C_kJ_per_mol": {"ωB97M-V": 51.8, "PBE0-D3(BJ)": 59.0, "r²SCAN-D4": 53.6, "LC-ωPBE-D3(BJ)": 55.3, "CCSD(T)": 62.5, "ωB97M-V in C-PCM": 49.3}, "range_over_the_methods_kJ_per_mol": 13.2, "that_range_as_percent_of_ωB97M-V's_barrier": 25, "by_ωB97M-V_it_runs": "from the reactants' complex to saddle 1", "its_parts_by_ωB97M-V_kJ_per_mol": {"energy_in_a_vacuum": 33.7, "the_continuum": 9.8, "zero_point_energy": -0.3, "thermal_enthalpy": -4.6, "minus_T_times_entropy": 13.2}, "the_same_rise_by_the_structures'_B3LYP-D4_kJ_per_mol": 64.4}, "rates": [{"celsius": 25, "barrier_by_ωB97M-V_kJ_per_mol": 51.8, "log10_of_the_rate_per_second_with_1_mol_per_L_of_etchant": {"ωB97M-V": 3.7, "PBE0-D3(BJ)": 2.5, "r²SCAN-D4": 3.4, "LC-ωPBE-D3(BJ)": 3.1, "CCSD(T)": 1.8, "ωB97M-V in C-PCM": 4.2}, "log10_of_the_dilute_rate_constant_from_the_separate_reactants_by_ωB97M-V_L_per_mol_s": 6.3}, {"celsius": 80, "barrier_by_ωB97M-V_kJ_per_mol": 53.7, "log10_of_the_rate_per_second_with_1_mol_per_L_of_etchant": {"ωB97M-V": 4.9, "PBE0-D3(BJ)": 3.9, "r²SCAN-D4": 4.7, "LC-ωPBE-D3(BJ)": 4.4, "CCSD(T)": 3.3, "ωB97M-V in C-PCM": 5.3}}], "net_reaction": {"about": "That bond's reaction with the neutral reagent, between separate molecules in the continuum with no explicit water, each at 1 mol/L but for water, which is pure. Against eight measured equilibria, ωB97M-V's net reactions are 28 kJ/mol (109%) too favourable for the four in which HF replaces a borate's OH, and 6 (47%) off on average for the rest.", "smiles": "O + O[SiH]([GeH3])[GeH3] >> O[SiH](O)[GeH3] + [GeH4]", "free_energy_at_25_C_kJ_per_mol": {"ωB97M-V": -95.9, "PBE0-D3(BJ)": -78.6, "r²SCAN-D4": -91.3, "LC-ωPBE-D3(BJ)": -86.8, "CCSD(T)": -90.9, "ωB97M-V in C-PCM": -99.6}, "energy_without_thermal_terms_by_ωB97M-V_kJ_per_mol": -79.5}, "other_saddles_or_held_points": {"about": "These are the structures' own B3LYP-D4 energies, with no thermal terms, above the reactants' complex. None is on the paths above.", "list": [{"between": ["the reactants' complex", "intermediate 2"], "is_a_saddle": true, "energy_kJ_per_mol": 81.6, "changing_bonds_ang": ["Si–Ge 2.47", "Si–O 2.20", "O–H 1.51", "O–H 1.33", "O–H 1.12", "O–H 1.03"]}]}, "starts_in_the_search": 9185, "series": ["Si(GeH₃)–GeH₃, with H or OH on the centre, in which what changes is the number of OH groups on the centre", "SiH(GeH₃)(OH)–GeH₃ with each etchant"], "structures_ang": {"the separate cluster": ["O -0.888 0.195 2.021", "Si 0.234 -0.151 0.826", "Ge 0.859 1.815 -0.393", "Ge -0.575 -1.838 -0.672", "H -1.759 0.521 1.744", "H 1.406 -0.667 1.578", "H 1.937 1.473 -1.443", "H 1.424 2.909 0.540", "H -0.359 2.405 -1.136", "H -1.830 -1.343 -1.421", "H -0.950 -3.135 0.079", "H 0.502 -2.183 -1.724"], "the reactants' complex": ["O 0.007 -0.376 0.584", "Si -1.294 0.316 -0.081", "Ge -2.479 -1.211 -1.510", "Ge -0.696 2.229 -1.409", "O 0.941 0.502 2.885", "O 0.043 -3.034 0.755", "O 3.377 1.077 1.602", "O 2.299 -0.090 -0.718", "H 0.984 -0.263 3.477", "H -2.281 0.799 0.938", "H -1.624 -1.634 -2.730", "H -2.870 -2.520 -0.778", "H -3.788 -0.606 -2.075", "H -1.911 2.866 -2.126", "H -0.035 3.352 -0.570", "H 0.325 1.852 -2.512", "H 0.550 0.147 2.027", "H 0.016 -2.036 0.691", "H -0.789 -3.323 0.350", "H 2.583 0.909 2.158", "H 3.108 0.713 0.729", "H 1.413 -0.213 -0.259", "H 2.121 0.546 -1.427"], "saddle 1": ["O -0.330 -0.363 1.805", "Si -0.827 1.089 1.132", "Ge 0.897 2.602 0.463", "Ge -2.661 1.010 -0.396", "O -0.784 -2.576 -0.946", "O 0.199 -0.196 -0.849", "O 1.394 -3.137 0.744", "O 2.617 -0.805 -0.222", "H 0.106 -0.944 1.162", "H -1.401 1.707 2.377", "H 0.767 3.986 1.153", "H 0.904 2.869 -1.059", "H 2.297 2.060 0.838", "H -3.863 1.876 0.072", "H -2.277 1.522 -1.803", "H -3.198 -0.430 -0.565", "H -0.430 -1.614 -0.990", "H -0.642 -2.943 -1.831", "H 0.119 0.338 -1.651", "H 0.602 -3.059 0.165", "H 1.929 -2.351 0.491", "H 1.677 -0.502 -0.507", "H 2.906 -0.139 0.419"], "intermediate 1": ["O -0.787 -1.504 0.333", "Si 0.840 -1.183 -0.094", "Ge 1.556 1.070 -0.570", "Ge 0.059 -1.424 -2.540", "O 1.242 -1.129 1.654", "O -2.638 0.308 -0.544", "O -2.086 2.024 1.624", "O 0.230 1.059 2.881", "H -0.919 -1.558 1.294", "H 1.837 -2.263 -0.381", "H 2.446 1.772 0.496", "H 2.349 1.145 -1.904", "H 0.336 2.005 -0.773", "H 1.243 -1.504 -3.572", "H -0.849 -0.325 -3.206", "H -0.745 -2.729 -2.899", "H 0.616 0.248 2.451", "H -1.988 -0.390 -0.280", "H -2.303 0.636 -1.393", "H -1.269 1.650 2.025", "H -2.270 1.457 0.843", "H 2.198 -1.112 1.809", "H 0.901 1.745 2.747"], "saddle 2": ["O -0.483 -1.620 0.197", "Si 1.124 -1.106 0.169", "Ge 1.569 1.198 -0.200", "Ge 0.306 -0.813 -2.834", "O 1.528 -1.209 1.827", "O -2.418 0.165 -0.594", "O -1.716 1.869 1.457", "O -0.312 0.336 3.350", "H -0.785 -1.883 1.083", "H 2.022 -2.097 -0.460", "H 0.372 1.961 -0.800", "H 1.986 1.958 1.092", "H 2.746 1.319 -1.194", "H -0.379 -2.114 -3.464", "H 1.133 -0.421 -4.147", "H -0.929 0.164 -3.142", "H 0.348 -0.198 2.861", "H -1.755 -0.526 -0.358", "H -2.136 0.454 -1.478", "H -1.080 2.501 1.088", "H -1.982 1.310 0.685", "H 1.624 -2.098 2.204", "H -0.785 0.851 2.657"], "intermediate 2": ["O 0.272 0.758 -1.604", "Si -1.284 0.186 -1.713", "Ge -1.273 -2.200 -1.928", "Ge 1.956 -1.164 0.484", "O -1.264 -0.164 1.959", "O 0.564 3.051 -0.054", "O -2.201 0.650 -0.425", "O 0.707 1.719 2.357", "H 0.900 0.173 -1.073", "H -1.887 0.857 -2.887", "H -1.146 -2.895 -0.557", "H -0.117 -2.697 -2.822", "H -2.593 -2.689 -2.567", "H 2.584 -0.356 1.725", "H 3.061 -2.319 0.507", "H 0.906 -1.964 1.396", "H -0.713 -0.949 1.787", "H 1.386 3.500 -0.302", "H 0.489 2.291 -0.678", "H 0.694 2.232 1.511", "H -1.907 0.329 0.474", "H -0.596 0.542 2.155", "H 1.462 1.111 2.256"], "saddle 3": ["O -0.782 -2.244 -0.877", "Si -1.762 -0.954 -0.509", "Ge -1.844 -0.759 1.886", "Ge 0.076 2.546 0.643", "O -1.283 0.443 -1.182", "O 1.563 -2.097 0.490", "O 2.628 0.113 -0.704", "O 0.866 0.403 -2.786", "H 1.278 -1.818 1.374", "H -3.094 -1.364 -1.033", "H -0.440 -0.566 2.509", "H -2.713 0.422 2.380", "H -2.432 -2.038 2.536", "H 0.213 4.029 0.132", "H 1.588 2.239 0.984", "H -0.479 2.791 2.094", "H -0.747 1.325 -0.412", "H 1.985 -1.290 0.095", "H 0.097 -2.252 -0.414", "H 2.391 0.857 -0.122", "H 2.033 0.221 -1.489", "H 0.024 0.380 -2.251", "H 0.834 -0.389 -3.344"], "the products' complex": ["O -2.019 -1.881 0.828", "Si -2.259 -0.317 0.294", "Ge -1.256 1.134 1.943", "Ge 2.702 0.643 0.025", "O -1.710 -0.033 -1.179", "O 0.589 -2.661 0.409", "O 0.308 -1.469 -2.019", "O -0.722 2.272 -1.999", "H -1.085 -2.204 0.773", "H -3.742 -0.162 0.413", "H 0.088 0.595 2.494", "H -2.167 1.312 3.190", "H -0.960 2.570 1.440", "H 3.787 1.675 0.380", "H 2.663 -0.449 1.109", "H 3.032 0.003 -1.336", "H 1.335 1.338 -0.051", "H 1.207 -2.127 0.933", "H 0.607 -2.249 -0.495", "H -0.464 -0.886 -1.721", "H 1.032 -0.856 -2.215", "H 0.136 2.347 -1.556", "H -1.102 1.405 -1.658"]}, "run_times": ["search by a learned potential (OrbMol-v2) plus a model of solvation, 3 runs (11 to 23 atoms): 19 to 1,513 s each on 16 vCPUs (AMD EPYC).", "convergence of saddles, with the descents to their ends, by B3LYP-D4 in C-PCM water, in PySCF, 4 runs (23 atoms): 601 to 1,375 s each on 8 vCPUs (AMD EPYC).", "relaxation of the lowest candidates by B3LYP-D4 in C-PCM water, in PySCF, 4 runs (23 atoms): 272 to 508 s each on 8 vCPUs (AMD EPYC, Intel Xeon).", "vibrations by B3LYP-D4 in C-PCM water, in PySCF, 7 runs (23 atoms): 595 to 803 s each on 16 vCPUs (AMD EPYC, Intel Xeon).", "relaxation of the lowest candidates by B3LYP-D4 in C-PCM water, in PySCF, 5 runs (3 to 12 atoms): 17 to 108 s each on 4 vCPUs (AMD EPYC).", "vibrations by B3LYP-D4 in C-PCM water, in PySCF, 5 runs (3 to 12 atoms): 7 to 295 s each on 4 vCPUs (AMD EPYC).", "search by a learned potential (OrbMol-v2) plus a model of solvation, 3 runs (3 to 10 atoms): 10 to 215 s each on 4 vCPUs (AMD EPYC).", "def2-TZVPD single points in PySCF, in four functionals in SMD water, and in ωB97M-V also in C-PCM and a vacuum, 12 runs (3 to 23 atoms): 18 to 760 s each on 4 vCPUs (AMD EPYC, Intel Xeon)."]}